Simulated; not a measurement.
{"formula": "ZrCo4Zn8", "space_group": "I4/mmm", "property": "electric field gradients and quadrupole couplings", "method": {"name": "r²SCAN", "program": "dft", "known_error": "In our tests on 74 crystals, none a known magnet or with a U, 83 quadrupole couplings lay typically 10% from the measured ones, but small ones can be far off, and in four salts with nearly degenerate d orbitals Fe's Mössbauer splittings were mostly 1.6 to 3 times too large."}, "notes": ["The gradients are for atoms at rest. Vzz is the tensor's principal value of largest size. A coupling is the size of eQVzz/h, for the isotope's tabulated quadrupole moment Q (Stone, IAEA, INDC(NDS)-0833, 2021). A site's number counts its element's sites in the structure's order.", "The gradients are those of the magnetic state, whose order, uneven filling of the orbitals or slight distortion can give a site a gradient or an asymmetry that the structure's symmetry forbids. Where it makes a site's atoms differ, the largest is given. An NQR line leaves out the hyperfine field of that order, which would split it.", "The remaining notes are on the crystal's structure and ground state.", "r²SCAN puts the magnetic metals Cr, Fe and Co too low in energy beside many of their compounds, so one that has been made can seem unstable, most of all where that element is among its competing phases.", "r²SCAN can give a metal moments that are too large, or that the real one lacks, and can choose the wrong order."], "caution": "Some of these results are doubtful; see the notes after them.", "structure": {"cell": {"a": 8.518, "c": 4.843}, "sites": [["Zr", "2a", 0, 0, 0], ["Co", "8f", 0.25, 0.25, 0.25], ["Zn", "8i", 0.3389, 0, 0], ["Zn", "8j", 0.2801, 0.5, 0]], "relaxed_in": "r²SCAN", "starting_structure": "a calculated one from the Alexandria database"}, "values": {"sites": {"Zr": {"Vzz_1e21_V_per_m2": 8.19, "asymmetry": 0.0, "isotope": "91Zr", "quadrupole_coupling_size_MHz": 34.9, "highest_NQR_line_MHz": 10.5}, "Co": {"Vzz_1e21_V_per_m2": 1.89, "asymmetry": 0.43, "Vzz_axis": "at 24° to its shortest bond (to Co)", "isotope": "59Co", "quadrupole_coupling_size_MHz": 19.2, "highest_NQR_line_MHz": 4.04}, "Zn1": {"Vzz_1e21_V_per_m2": -6.47, "asymmetry": 0.08, "isotope": "67Zn", "quadrupole_coupling_size_MHz": 19.1, "highest_NQR_line_MHz": 5.72}, "Zn2": {"Vzz_1e21_V_per_m2": -6.62, "asymmetry": 0.69, "isotope": "67Zn", "quadrupole_coupling_size_MHz": 19.5, "highest_NQR_line_MHz": 5.44}}}, "ground_state": {"method": "r²SCAN", "program": "dft", "energy_above_hull_meV_per_atom": 31, "magnetic_order": "ferromagnetic"}, "notes_on_the_results": {"notes": ["By Löwdin's projections, Co's d orbitals hold 7.97 electrons, and dxy + dx²−y² − (dxz + dyz)/2 − dz² is +0.23, with z along the axis of Vzz. These counts move charge from anions to cations, so they compare only between sites with like neighbours, and to about 0.03 electron. A positive imbalance makes Vzz more positive, but uneven p orbitals, which aren't counted, often outweigh it.", "At Zr, Zn1 and Zn2, a coarser mesh of k-points may change the gradient by up to a quarter, or by 0.04 × 10²¹ V/m² where it is small."]}, "run_times": {"this_property": ["r²SCAN single point with electric field gradients, 2 runs (13 atoms, spin-polarised): 37 s (500 k-points) and 63 s (1,215 k-points) on 16 vCPUs (Intel Xeon).", "r²SCAN single point (13 atoms, 640 k-points, spin-polarised): 42 s on 16 vCPUs (Intel Xeon).", "Together these used 38 vCPU-minutes."]}}